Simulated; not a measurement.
{"formula": "Mg2Si2AsP3", "space_group": "C2", "property": "surface energy and band edges", "of": {"face": "(3 0 -1)", "termination": "P, with Mg2Si2AsP at 0.17 Å beneath it as cut"}, "method": {"name": "r²SCAN on a slab, with HSE06 for the band edges that are marked so", "program": "dft", "known_error": "In our tests on ten faces, ionisation energies were on average 0.4 eV off in HSE06 and 0.8 in r²SCAN, and up to 1.1 and 1.7 too low (MgO), and seven faces' affinities 0.3 and 0.4 eV off on average, and up to 0.9 and 1.2; the surface energy is untested."}, "notes": ["The band edges are the crystal's own, and leave out the face's states in the gap.", "The cut breaks 4.5 Si–P (2.25 to 2.26 Å), 2.2 Mg–As (2.61 Å) and 2.2 Mg–P (2.55 Å) bonds per nm², for the two new faces together.", "The slab is bare and stoichiometric. A learned potential (PET-OMat) chose its cut and starting positions, from which r²SCAN relaxed it, with its middle held. A reconstruction may have been missed.", "The remaining notes are on the crystal's structure and ground state.", "The gap in r²SCAN is typically 20 to 30% too narrow, by our tests."], "structure": {"cell": {"a": 11.771, "b": 5.752, "c": 5.788, "beta": 118.86}, "sites": [["Mg", "4c", 0.129, 0, 0.8723], ["Si", "4c", 0.127, 0.512, 0.3821], ["As", "2a", 0, 0.2937, 0], ["P", "2b", 0, 0.7171, 0.5], ["P", "4c", 0.2502, 0.2594, 0.7063]], "relaxed_in": "r²SCAN", "starting_structure": "a calculated one from the Open Quantum Materials Database", "slab": {"atoms": 72, "thickness_A": 17.2, "surface_cell": {"a": 5.75, "b": 15.58, "gamma": 90.0}}}, "values": {"surface_energy_J_per_m2": 0.87, "ionisation_energy_eV": 5.68, "electron_affinity_eV": 4.11, "ionisation_energy_hse06_eV": 5.92, "electron_affinity_hse06_eV": 4.0, "gap_at_face_eV": 0.91, "filled_surface_states_above_valence_top_eV": 0.28, "empty_surface_states_below_conduction_bottom_eV": 0.39, "tensile_surface_stress_averaged_over_directions_N_per_m": 0.5, "outer_atoms_move_out_from_slab_middle_A": {"P": 0.2}}, "ground_state": {"method": "r²SCAN", "program": "dft", "energy_above_hull_meV_per_atom": 3, "magnetic_order": "none"}, "run_times": {"this_property": ["The learned potential PET-OMat, first guess at the structure, which DFT may not use (8 atoms): 11 s on 4 vCPUs (AMD EPYC).", "The learned potential PET-OMat, screening and relaxations of candidate slabs, 3 runs (at most 128 atoms): from 48 s (1 face) to 5.0 min (15 faces) on 16 vCPUs, summing to 6.7 min.", "r²SCAN relaxation in a fixed cell, 8 runs (cell with vacuum): from 26 s (48 atoms, 6 k-points, 6 steps) to 74 s (72 atoms, 6 k-points, 6 steps) on 16 vCPUs (AMD EPYC), summing to 6.6 min.", "r²SCAN single point, 21 runs: from 11 s (16 atoms, 105 k-points) to 1.7 min (32 atoms, 100 k-points, cell with vacuum) on 16 vCPUs, summing to 13 min.", "r²SCAN single point, 6 runs: from 10 s (8 atoms, 80 k-points) to 20 s (8 atoms, 180 k-points) on 4 vCPUs (AMD EPYC), summing to 87 s.", "r²SCAN single point with band energies, 4 runs (cell with vacuum): from 74 s (64 atoms, 8 k-points, bands at 18 k-points) to 2.1 min (64 atoms, 15 k-points, bands at 22 k-points) on 16 vCPUs (AMD EPYC), summing to 6.7 min.", "r²SCAN single point with band energies, 2 runs (8 atoms, bands at 1 k-point): 7 s (60 k-points) and 7 s (48 k-points) on 4 vCPUs (AMD EPYC).", "HSE06 single point with band energies (8 atoms, 60 k-points, bands at 4 k-points): 19 s on 16 vCPUs (AMD EPYC).", "HSE06 single point, 4 runs (48 atoms, 6 k-points, cell with vacuum): 15 to 36 min each on 16 vCPUs (AMD EPYC), summing to 1.9 h.", "Together these used 39 vCPU-hours.", "These runs were for 6 cuts of its faces together."]}}